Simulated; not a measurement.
{"formula": "Dy3S2Cl5", "space_group": "Pnma", "property": "band gap under pressure", "method": {"name": "r²SCAN, from cells of slightly less and more volume with the shape and atoms relaxed, at 0 K", "program": "our DFT code", "known_error": "In our tests of r²SCAN on nine mostly stiff crystals without moments, the gap's dE/d ln V was on average 1.0 eV from the measured one and its dE/dP 7 meV per GPa, though a soft crystal's error per GPa can be many times that; none of those tests used our PAW files with 4f in the core."}, "notes": ["With 4f held in the core, the band edges are those of the other electrons, and the real crystal may have a 4f level between them.", "The remaining notes are on the crystal's structure and ground state.", "Dy is calculated as trivalent, with its 4f electrons held in the core, so their moment and levels are left out. Its PAW file is pslibrary's, regenerated with an added f projector that was set by agreement with VASP.", "The gap in r²SCAN is usually too narrow, but the 4f levels that are left out, above all Pr's and Tb's, can really lie inside a wide gap, and make the real one narrower still."], "caution": "Some of these results are doubtful; see the notes after them.", "structure": {"cell": {"a": 6.793, "b": 21.653, "c": 6.339}, "sites": [["Dy", "4c", 0.0395, 0.25, 0.0506], ["Dy", "8d", 0.1221, 0.0975, 0.4507], ["S", "8d", 0.1693, 0.6721, 0.6899], ["Cl", "4c", 0.1857, 0.25, 0.6549], ["Cl", "8d", 0.0371, 0.6166, 0.1643], ["Cl", "8d", 0.1695, 0.5196, 0.6748]], "relaxed_in": "r²SCAN", "starting_structure": "a calculated one from the Materials Project"}, "values": {"gap_slope_with_pressure_meV_per_GPa": 14.6, "gap_slope_with_log_volume_eV": -0.78, "least_direct_gap_slope_with_log_volume_eV": null, "hydrostatic_bulk_modulus_GPa": 53.2}, "ground_state": {"method": "r²SCAN", "program": "our DFT code", "energy_above_hull_meV_per_atom": 6, "band_gap_eV": 3.67, "magnetic_order_without_4f_moments": "none"}, "notes_on_the_results": {"notes": ["With 2% less and more volume (steps of 0.02 in ln V), and the shape and atoms relaxed, the pressure changes by +1.14 and −0.99 GPa, which is a bulk modulus of 53.2 GPa. Each 1% of volume changes a by 0.17%, b by 0.53% and c by 0.30%.", "The r²SCAN gap changes by +17 meV when squeezed and by −14 meV when stretched, so dE/d ln V is −0.78 eV and dE/dP is 14.6 meV per GPa.", "The least direct gap changes by +31 meV when squeezed and by −58 meV when stretched. Those make no single slope. The squeezed side alone gives a dE/d ln V of −1.54 eV and the stretched side −2.88, and neither counts as a result.", "A slope of under 1 eV in the volume is within the method's error, so even its sign is unsure."]}, "run_times": {"this_property": ["Our DFT code, r²SCAN relaxation in a fixed cell, 8 runs (40 atoms, 50 k-points): from 20 s (1 step) to 1.7 min (5 steps) on 16 vCPUs, summing to 7.2 min.", "Our DFT code, r²SCAN single point with band energies, 3 runs (40 atoms, 12 k-points): from 16 s to 24 s (both of those: bands at 33 k-points) on 16 vCPUs, summing to 58 s.", "Together these used 2.2 vCPU-hours."]}}